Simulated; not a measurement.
{"formula": "CsBa(CO3)2", "space_group": "C2/c", "property": "relaxed structure and formation energy", "method": {"name": "r²SCAN", "program": "dft", "known_error": "On oxides and halides in our tests, it missed measured formation enthalpies by 0.07 eV per atom and volumes by 1% on average. Its competing phases and elements may have used any of our builds. Put on one zero, their energies agreed within 0.13 meV per atom in nine of ten, but about one magnetic run in fifty ended in another state."}, "notes": ["A learned potential took the relaxation's first steps, and DFT finished it. No distortion of lower symmetry was looked for, except any that an order of spins or orbitals brings, so the crystal may be unstable against one.", "The hull is built from a list of measured and predicted phases of these elements, in the same method. Most of those were relaxed by a learned potential and then loosely by DFT, which in a few left the potential's cell as it was.", "The states at the Fermi level are averaged over about 0.1 eV.", "A label such as O1 counts that element's sites, in the structure's order.", "The formation energy is relative to bcc Cs, bcc Ba, graphite and O₂ molecules.", "Our list of phases has no other structure of this formula, so none was compared.", "r²SCAN can give a metal moments that are too large, or that the real one lacks, and can choose the wrong order."], "caution": "Some of these results are doubtful; see the notes after them.", "values": {"formation_energy_eV_per_atom": -1.948, "energy_above_hull_meV_per_atom": 68, "cohesive_energy_eV_per_atom": 5.45, "band_gap_eV": 0.0, "states_at_fermi_level_per_eV_per_atom": 0.54, "unenhanced_sommerfeld_coefficient_mJ_per_K2_per_mol_of_atoms": 1.26, "density_g_per_cm3": 3.51, "volume_Å3_per_atom": 18.48, "magnetic_order": "ferromagnetic", "kind_of_order_is_decided_in_this_method": false, "net_moment_μB_per_formula_unit": 1.0, "dimensions_of_bonding": 3, "is_polar": false, "nearest_neighbours_Å": {"C–O": 1.27, "Ba–O": 2.7, "Cs–O": 3.12}, "neighbours": {"Cs": "10 O at 3.12 to 3.40 Å", "Ba": "8 O (4 at 2.70, 2 at 2.79 and 2 at 2.92 Å)", "C": "3 O (1 at 1.27, 1 at 1.28 and 1 at 1.29 Å)", "O1": "1 C at 1.29 Å, 2 Ba at 2.70 and 2.92 Å and 1 Cs at 3.20 Å", "O2": "1 C at 1.27 Å, 1 Ba at 2.70 Å and 2 Cs at 3.40 Å", "O3": "1 C at 1.28 Å, 1 Ba at 2.79 Å and 2 Cs at 3.12 and 3.15 Å"}, "shortest_distances_of_other_pairs_Å": {"Ba–C": 3.27, "Cs–C": 3.51}, "lowest_mixture_of_other_formulas": [{"formula": "BaCO3", "space_group": "Pnma", "share_of_atoms": 0.5, "formation_energy_eV_per_atom": -2.45, "structure_is_from": "the Materials Project"}, {"formula": "Cs2C2O5", "space_group": "P2_1", "share_of_atoms": 0.45, "formation_energy_eV_per_atom": -1.755, "structure_is_from": "our own calculations"}, {"formula": "O2", "space_group": "C2/m", "share_of_atoms": 0.05, "formation_energy_eV_per_atom": -0.028, "structure_is_from": "the Materials Project"}], "energy_above_that_mixture_meV_per_atom": 68}, "structure": {"cell": {"a": 9.608, "b": 10.697, "c": 7.842, "beta": 113.45}, "sites": [["Cs", "4e", 0, 0.1306, 0.25], ["Ba", "4e", 0, 0.6123, 0.25], ["C", "8f", 0.233, 0.3863, 0.2625], ["O", "8f", 0.1033, 0.3871, 0.1243], ["O", "8f", 0.1818, 0.2095, 0.7056], ["O", "8f", 0.2266, 0.0182, 0.6315]], "relaxed_in": "r²SCAN", "before_relaxation": {"source": "a calculated one from the Alexandria database", "space_group": "C2/c", "cell": {"a": 9.683, "b": 10.901, "c": 8.02, "beta": 113.5}, "sites": [["Cs", "4e", 0, 0.1298, 0.25], ["Ba", "4e", 0, 0.6081, 0.25], ["C", "8f", 0.2338, 0.3821, 0.2572], ["O", "8f", 0.1039, 0.3848, 0.1202], ["O", "8f", 0.183, 0.2142, 0.711], ["O", "8f", 0.2241, 0.0234, 0.6375]]}}, "notes_on_the_results": {"notes": ["A rougher run with slight opposed spins ended close enough in energy to parallel spins that those may not be the lowest, so the kind of order isn't decided.", "Through its 8 O, Ba shares edges with 2 Ba and 2 C, and corners with 4 C. Through its 3 O, C shares an edge with 1 Ba, and corners with 2 Ba. That count leaves out Cs.", "The crystal's carriers and moments are those of holes in its anions' p bands. A functional without exact exchange spreads such holes too far, and so can a hybrid on the same symmetric structure. A real crystal would probably trap them, on single anions or in bonds between two, and not be a magnetic metal."]}, "run_times": {"relaxation_and_ground_state": ["The learned potential PET-MAD, first guess at the structure, which DFT may not use (20 atoms): 12 s on 4 vCPUs (AMD EPYC).", "r²SCAN single point, 12 runs (20 atoms): from 6 s (36 k-points, spin-polarised) to 30 s (245 k-points, spin-polarised) on 16 vCPUs, summing to 3.0 min.", "r²SCAN single point (20 atoms, 48 k-points, light settings): 17 s on 4 vCPUs (Intel Xeon).", "r²SCAN relaxation, 2 runs (20 atoms): 20 s (96 k-points, 5 steps) and 48 s (120 k-points, spin-polarised, 6 steps) on 16 vCPUs (Intel Xeon).", "r²SCAN single point with band energies, 2 runs (20 atoms, 245 k-points, spin-polarised): 38 s (bands at 19 k-points) and 53 s (bands at 194 k-points) on 16 vCPUs (Intel Xeon).", "Together these used 93 vCPU-minutes."]}}